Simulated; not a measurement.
{"material": "I4/mmm MoSi₂(001) on Fm-3m Ir(111)", "family": "joints between two conductors", "design": {"substrate": "Ir", "film": "MoSi2", "fit": 1}, "method": "One abrupt interface between two stoichiometric slabs in vacuum, at 0 K, with the film strained to the substrate. Indices are on the axes of each space group's standard setting. Each crystal was relaxed beforehand in r²SCAN+rVV10 in VASP. The learned potential PET-MAD ranked its faces and endings, and with D3 chose the arrangement, and but for magnetic metals and some other magnets set the film's thinning and inner displacements and each slab's far face, which DFT holds as they are. r²SCAN+rVV10 in our DFT code (PAW, 480 eV, dipole correction) relaxed up to 6 Å on each side of the interface, and the same atoms of each slab alone, for up to three pairs of endings. The values are those of the pair with the highest work of separation less the cost of its two cuts, which is the potential's less what the bare slabs gain in DFT.", "check_against_measurements": {"summary": "The works were compared with published values for 30 pairs. The 6 pairs of solid elements, whose values rest on estimated surface energies, were 0.27 J/m² off (root mean square), but the 24 of a metal on a carbide, nitride or boride, mostly measured as liquid drops and then raised by 28% (the median by which the solid metals' calculated surface energies exceed their liquids' measured surface tensions), were 1.3 J/m² too high on average, and their differences hardly beat predicting none (1.15 against 1.26 J/m²). The work functions of 41 faces, nearly all of elements, were 0.31 eV off, and 0.11 eV too low on average. Works between other compounds, and the distance, are unchecked. About a fifth of the library was added after this comparison: most of its magnets, ordered alloys and semimetals, every crystal of over 24 atoms, and those with Pr, Nd or a noble gas.", "properties": {"work of separation": {"bar": "missed, with an error in a change of 1.18 J/m², against a bar of 0.45 and 1.44 for predicting no change", "least_change_taken_as_resolved": "1.45 J/m²"}, "contact potential": {"bar": "missed, with an error in a change of 0.41 eV, against a bar of 0.30 and 0.82 for predicting no change", "least_change_taken_as_resolved": "0.45 eV"}}}, "warnings": ["Nothing tests how far the two crystals would react in time, or whether this interface could be grown. Other faces, endings or oxygen contents can give very different values."], "substrate": {"formula": "Ir", "space_group": "Fm-3m", "lattice_lengths_A": [3.833, 3.833, 3.833], "face": "(111)", "cells_in_the_ending": 1, "outer_planes_before_relaxing": "Ir, Ir at 2.2 Å", "bare_work_function_eV": 5.62}, "film": {"formula": "MoSi2", "space_group": "I4/mmm", "lattice_lengths_A": [3.198, 3.198, 7.817], "face": "(001)", "cells_in_the_ending": 1, "outer_planes_before_relaxing": "Si, Mo at 1.3 Å, Si at 2.6 Å", "on_the_relaxed_bare_face": "each element's outermost atom lies at a depth of 0.0 Å for Si and 1.2 Å for Mo", "note": "The lattice lengths are the unstrained crystal's, and the bare levels the strained film's.", "bare_work_function_eV": 4.6}, "fit": "3 cells of MoSi₂(001) on 5 of Ir(111), with [110] along [1-21], in 31.8 Å² and 57 atoms; the film is strained by +3.8% and −0.1% in the plane and −0.2% along its normal", "values": {"work_of_separation_J_per_m2": 4.85, "shortest_distance_across_A": 2.3, "contact_potential_eV": -1.02}, "standard_errors": {}, "definitions": {"work_of_separation_J_per_m2": "The energy to part the interface into two relaxed slabs, with the film still strained.", "shortest_distance_across_A": "The shortest distance between an atom of the substrate and one of the film.", "contact_potential_eV": "The film's work function less the substrate's, on the bare faces that join."}, "search": ["the learned potential PET-MAD, with D3's dispersion, relaxed 32 placings, and has a work of separation of 4.90 J/m² for this one", "MoSi₂ ends, before relaxing and in one cell of its face, in Si, Mo at 1.3 Å, Si at 2.6 Å"], "other_endings": [], "bonding": "shortest distance across 2.30 Å (Si–Ir, the film's atom first); contacts within 1.17 times their covalent radii and 0.7 Å of both atoms' shortest: Si–Ir 28.3 per nm² at 2.30–2.80 Å", "structure": {"cell_A": [[0.0, 4.694, 0.0], [-6.775, -2.347, 0.0], [0.0, 0.0, 36.0]], "symbols": "Ir Ir Ir Ir Ir Ir Ir Ir Ir Ir Ir Ir Ir Ir Ir Ir Ir Ir Ir Ir Ir Ir Ir Ir Ir Ir Ir Ir Ir Ir Si Mo Si Si Mo Si Si Mo Si Si Mo Si Si Mo Si Si Mo Si Si Mo Si Si Mo Si Si Mo Si", "substrate_atoms": 30, "positions_from_the_learned_potential_A": [[-4.06, 0.78, 6.52], [-5.42, 1.56, 8.68], [-5.42, -0.0, 10.89], [-4.07, 0.8, 13.11], [-5.42, 1.56, 15.31], [-5.39, -0.01, 17.69], [-1.35, 0.78, 6.52], [-2.71, 1.56, 8.68], [-2.71, -0.0, 10.89], [-1.35, 0.79, 13.13], [-2.71, 1.56, 15.31], [-2.74, -0.01, 17.69], [-2.71, 3.13, 6.52], [-4.06, -0.78, 8.68], [-4.07, 2.35, 10.89], [-2.71, 3.14, 13.12], [-4.06, -0.74, 15.31], [-4.06, 2.35, 17.45], [-5.42, -1.57, 6.52], [-6.77, -0.78, 8.68], [0.0, 0.0, 10.89], [-5.42, -1.56, 13.12], [-6.77, -0.79, 15.31], [-6.77, 2.26, 17.55], [-6.77, 0.78, 6.52], [-1.35, 3.91, 8.68], [-1.36, 2.35, 10.89], [-0.0, 3.13, 13.13], [-1.36, 3.9, 15.31], [-1.36, 2.26, 17.55], [-6.32, -1.1, 29.48], [-6.32, 1.24, 28.27], [-6.32, -1.1, 27.0], [-6.33, 1.24, 25.72], [-6.33, -1.11, 24.45], [-6.33, 1.24, 23.16], [-6.32, -1.11, 21.88], [-6.31, 1.25, 20.62], [-6.43, -1.13, 19.42], [-4.06, 1.24, 29.48], [-4.07, -1.1, 28.27], [-4.06, 1.24, 27.0], [-4.07, -1.1, 25.72], [-4.07, 1.24, 24.45], [-4.07, -1.11, 23.15], [-4.07, 1.24, 21.89], [-4.07, -1.12, 20.59], [-4.07, 1.22, 19.43], [-1.81, 3.59, 29.48], [-1.81, 1.24, 28.27], [-1.81, 3.59, 27.0], [-1.81, 1.24, 25.72], [-1.81, 3.59, 24.45], [-1.81, 1.24, 23.16], [-1.82, 3.59, 21.88], [-1.82, 1.25, 20.62], [-1.71, 3.57, 19.42]], "relaxed_positions_A": [[-4.06, 0.78, 6.52], [-5.42, 1.56, 8.68], [-5.42, 0.0, 10.89], [-4.06, 0.8, 13.09], [-5.42, 1.57, 15.29], [-5.41, -0.02, 17.68], [-1.35, 0.78, 6.52], [-2.71, 1.56, 8.68], [-2.71, 0.0, 10.89], [-1.35, 0.79, 13.11], [-2.71, 1.57, 15.29], [-2.72, -0.02, 17.68], [-2.71, 3.13, 6.52], [-4.06, -0.78, 8.68], [-4.07, 2.35, 10.89], [-2.72, 3.14, 13.11], [-4.07, -0.75, 15.32], [-4.07, 2.33, 17.43], [-5.42, -1.57, 6.52], [-6.77, -0.78, 8.68], [0.0, 0.0, 10.89], [-5.42, -1.55, 13.1], [-6.77, -0.78, 15.31], [-6.77, 2.26, 17.54], [-6.77, 0.78, 6.52], [-1.35, 3.91, 8.68], [-1.36, 2.35, 10.89], [-0.0, 3.13, 13.11], [-1.37, 3.92, 15.31], [-1.36, 2.26, 17.54], [-6.32, -1.12, 29.53], [-6.32, 1.23, 28.31], [-6.32, -1.12, 27.05], [-6.33, 1.23, 25.76], [-6.33, -1.12, 24.49], [-6.33, 1.23, 23.21], [-6.31, -1.13, 21.9], [-6.32, 1.23, 20.62], [-6.4, -1.15, 19.44], [-4.06, 1.23, 29.53], [-4.07, -1.12, 28.31], [-4.06, 1.23, 27.05], [-4.07, -1.12, 25.76], [-4.07, 1.23, 24.49], [-4.07, -1.12, 23.2], [-4.07, 1.23, 21.91], [-4.07, -1.12, 20.62], [-4.07, 1.21, 19.44], [-1.8, 3.58, 29.53], [-1.81, 1.23, 28.31], [-1.81, 3.58, 27.05], [-1.81, 1.23, 25.76], [-1.81, 3.58, 24.49], [-1.81, 1.23, 23.21], [-1.82, 3.57, 21.91], [-1.82, 1.23, 20.62], [-1.75, 3.54, 19.44]], "largest_force_eV_per_A": 0.024}, "run_times": ["structure search with the learned potential PET-MAD and D3 (57 atoms): 76 s on 16 vCPUs (Intel Xeon).", "r²SCAN+rVV10 relaxation of a slab in our DFT code, 3 runs (27 to 57 atoms): 33 to 167 s each on 16 vCPUs (AMD EPYC, Intel Xeon).", "r²SCAN+rVV10 single point of a slab in our DFT code, 3 runs (27 to 57 atoms): 20 to 150 s each on 16 vCPUs (AMD EPYC)."]}